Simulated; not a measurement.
{"material": "amorphous C₆₅B₂₉N₆ at 2.743 g/cm³", "nominal_atomic_percent": {"B": 29.0, "C": 65.0, "N": 6.0}, "how_its_cells_were_made": "Learned potentials (NEPs) cooled 6 melts of about 100 atoms (starting temperature 4000 to 4500 K) at 8.9 to 39 K/ps, at the stated density. Of several coolings of each, the amorphous one of lowest energy was annealed by the learned potential PET-MAD. The amorphous ones were 6 from NEP89. VASP, in r²SCAN+rVV10 without spin, then relaxed each glass's atoms at 0 K. Springs hindered gas molecules from forming while it was hot. The density is an input. So fast a quench leaves far more dangling bonds than a real film has, and the composition may really crystallise or unmix.", "cell": "Number 4 of 6. One cell's values scatter about the glass's.", "atoms_in_the_cell": {"B": 30, "C": 67, "N": 6}, "structure": {"method": "A learned potential's quench, last relaxed in r²SCAN+rVV10 by our DFT code.", "cubic_cell_side_angstrom": 9.022, "positions_angstrom": {"B": [[8.98, 8.84, 0.47], [6.32, 7.05, 0.96], [8.11, 5.94, 4.57], [1.99, 4.84, 5.22], [1.14, 4.92, 2.86], [8.35, 6.83, 2.14], [3.04, 6.35, 3.24], [5.09, 4.17, 7.01], [5.77, 0.48, 1.93], [6.78, 5.02, 9.0], [4.26, 3.42, 4.95], [3.32, 7.14, 7.92], [6.17, 3.7, 4.84], [8.41, 4.6, 6.61], [5.52, 6.88, 3.48], [4.14, 5.72, 5.26], [9.01, 3.55, 4.64], [5.07, 8.99, 6.98], [4.6, 6.23, 0.9], [2.41, 7.21, 6.01], [0.44, 6.17, 8.24], [7.01, 2.46, 1.59], [4.2, 4.0, 0.32], [1.44, 8.02, 2.38], [1.25, 3.01, 7.05], [8.54, 1.07, 5.27], [6.87, 6.75, 6.39], [2.96, 3.08, 7.78], [4.79, 4.19, 2.29], [4.98, 8.84, 8.83]], "C": [[8.87, 5.34, 2.19], [2.98, 5.57, 7.68], [6.46, 2.65, 5.99], [8.43, 2.67, 8.58], [7.59, 2.59, 3.1], [1.75, 5.8, 3.9], [4.7, 2.72, 2.73], [8.23, 5.35, 8.74], [7.52, 0.28, 8.97], [6.46, 0.13, 6.42], [1.25, 7.36, 3.95], [6.93, 4.05, 1.2], [2.16, 8.12, 4.85], [2.65, 0.65, 8.66], [8.81, 0.98, 6.85], [4.77, 2.54, 0.41], [2.33, 0.45, 4.82], [8.39, 8.44, 5.41], [8.38, 4.73, 3.7], [0.38, 3.46, 0.48], [5.1, 4.59, 5.54], [6.28, 1.34, 5.64], [2.69, 3.36, 4.95], [2.57, 1.09, 6.11], [7.29, 1.8, 0.17], [5.12, 1.89, 1.68], [2.43, 0.29, 7.23], [3.63, 1.81, 8.52], [6.28, 8.6, 0.66], [0.69, 7.53, 7.52], [7.06, 4.0, 3.52], [1.12, 0.9, 0.01], [3.54, 7.41, 1.1], [5.68, 1.19, 4.33], [6.33, 3.22, 7.38], [2.56, 2.51, 6.22], [5.92, 2.19, 8.42], [0.43, 1.84, 7.85], [7.73, 3.81, 7.76], [7.62, 0.15, 7.44], [3.88, 4.38, 7.89], [4.65, 7.57, 7.25], [1.3, 1.43, 1.4], [6.12, 6.22, 2.22], [6.27, 4.7, 2.38], [6.53, 7.92, 4.05], [5.97, 0.17, 3.42], [1.68, 0.6, 2.47], [2.07, 1.25, 3.65], [1.59, 3.44, 2.69], [6.91, 8.06, 5.51], [2.04, 7.93, 7.33], [8.42, 2.19, 4.19], [4.99, 2.39, 4.03], [2.83, 5.79, 6.15], [1.09, 2.76, 1.58], [1.5, 3.91, 8.53], [4.87, 1.16, 7.97], [3.5, 8.46, 0.17], [5.72, 6.09, 8.76], [2.14, 2.67, 3.74], [1.69, 5.26, 8.31], [8.8, 8.47, 6.88], [7.85, 7.32, 3.54], [8.92, 7.67, 4.35], [8.51, 4.55, 0.99], [5.77, 6.74, 7.5]], "N": [[2.69, 7.2, 2.08], [0.18, 7.84, 1.44], [0.58, 4.0, 5.97], [7.8, 5.75, 5.95], [4.0, 4.93, 1.38], [4.25, 6.43, 3.98]]}}, "density": {"method": "It's an input.", "g_per_cm3": 2.74}, "pressure": {"method": "The static pressure at that density, in r²SCAN+rVV10 by our DFT code.", "known_error": "It was within 1.5 GPa of VASP's in 19 films. It depends on the quench, and isn't a prediction of a deposited film's stress.", "caution": "Some of these results are doubtful; see the notes after them.", "gpa": 10.7, "notes_on_the_results": {"caution": ["At this density the quenched network is strongly compressed, so the values below aren't those of a film that is free of stress."]}}, "thermal_conductivity": {"method": "Calculated by the harmonic theory of Allen and Feldman, in r²SCAN+rVV10 without spin, by our plane-wave PAW DFT code. That relaxed the cell's atoms again at its volume, to 0.003 eV/Å, and found its force constants by perturbation theory, at 500 eV and the k-point (¼, ¼, ¼). They were interpolated to 4×4×4 wavevectors. The long-ranged forces of the Born charges are left out in this cell, where the filled and empty levels at that k-point, which may be a defect's, lie within 0.5 eV, and the levels there are smeared by 0.05 eV. A mode's diffusivity sums its couplings to the others by the heat flux, and we gave that sum's delta function a Gaussian's standard deviation of 2.5 meV, which is four spacings of the lower half of the modes. The modes have Bose–Einstein statistics, and the structure is frozen at every temperature. Anharmonicity, the long free paths of sound waves, any electrons' heat and a film's interfaces are left out.", "known_error": "It failed its check, and can read far too low. For 17 films of silicon nitride, silicon and carbon at room temperature, it gave a median 0.7 of the measured value, and 0.4 to 1.0 for eight in ten. It told them apart no better than one constant does. Hydrogenated silicon came out at a third of the measured value, and a bulk diamond-like carbon at under a tenth. Three carbon films read 0.8 to 1.5 at room temperature, and 0.4 to 0.9 at 100 K.", "cautions": ["Some of these results are doubtful; see the notes after them."], "at_300_k_w_per_m_k": 1.95, "along_x_y_and_z_at_300_k_w_per_m_k": [1.48, 2.27, 2.1], "by_temperature_w_per_m_k": {"100 K": 0.459, "150 K": 0.863, "200 K": 1.27, "250 K": 1.64, "300 K": 1.95, "400 K": 2.4, "500 K": 2.7, "600 K": 2.89}, "notes_on_the_results": {"cautions": ["In this cell, halving or doubling the Gaussian changes the value at 100 K by 31%."]}}, "run_times": ["r²SCAN+rVV10 relaxation, perturbation theory and Allen–Feldman sums in our DFT code (103 atoms): 302 s on 16 vCPUs (AMD EPYC)."]}